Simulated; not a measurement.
{"series": "on hydroxylated bixbyite In₂O₃(111), with 3.4 bridging OH per nm²: first InL₃ binds at O–H and loses L as HL; and in this step the grafted group loses L as HL to another O–H", "what_changes": "the ligand L", "about": "These values are gathered from the members' own records, and the series may have further members that aren't given here. A pair of members is compared in the methods that have both. The methods disagree on it if two put it in opposite orders, each by more than any stated margin, and it's otherwise too close to tell if one is within that margin. Signs are counted likewise. A percentage is null where the mean size is within the margin. Agreement between methods doesn't show that they're right.", "quantities": [{"quantity": "the barrier from the lowest earlier minimum on the surface to the saddle, in eV", "methods_and_checks": ["Plane-wave PAW DFT on slabs in the DFT code, with no zero-point terms. A learned potential proposed the structures, r²SCAN+rVV10 converged them, and any other method is a single point on those. This sort of step missed our check against measurements. Against 4 measured apparent activation energies, of silanes with silica's OH and of water with Al–CH₃, with zero-point terms added, r²SCAN+rVV10 was off by 0.27 eV on average (31% of their mean size), and too low in 2. On the same structures the error was 0.26 eV (30%) in HSE06-D3(BJ), 0.28 eV (33%) in rev-vdW-DF2, 0.48 eV (56%) in RPBE. Of 5 differences over 0.3 eV between those cases, r²SCAN+rVV10 had the right sign in 3, and was off by 0.45 eV (55%) on average. One reference was measured in supercritical CO₂, and one is our slope through two measured rates. No barrier of a metal precursor, or on a nitride, was checked. As a rough test of energies, one molecule's ligand exchanges in r²SCAN+rVV10 released this share of a whole cycle's measured heat, which includes the film's condensation: 72% for Al₂O₃. RPBE has no dispersion term, so can put a state that dispersion binds, as it does a large adsorbed molecule, far too high. The methods' agreement is therefore also counted without it."], "members": [{"member": "Cl", "r²SCAN+rVV10": 2.24, "HSE06-D3(BJ)": 2.43, "rev-vdW-DF2": 2.14, "RPBE": 2.32, "ωB97M-V": 2.37}, {"member": "Me", "note": "Its own record lists a doubt.", "r²SCAN+rVV10": 1.42, "HSE06-D3(BJ)": 1.56, "rev-vdW-DF2": 1.32, "RPBE": 1.3, "ωB97M-V": 1.69}, {"member": "NMe₂", "note": "Its own record lists a doubt. Its largest rise ends at a product far above its lowest.", "r²SCAN+rVV10": 0.06, "HSE06-D3(BJ)": 0.12, "rev-vdW-DF2": 0.03, "RPBE": 0.06, "ωB97M-V": 0.16}, {"member": "acac", "note": "Its own record lists a doubt. Its step draws two distant sites together, and its energies may be far lower at a closer pair. Its path starts with a bond already parted, so its barrier may be only a later part's.", "r²SCAN+rVV10": 2.08, "HSE06-D3(BJ)": 2.17, "rev-vdW-DF2": 1.96, "RPBE": 2.17, "ωB97M-V": 2.22}], "agreement": {"margin": 0.03, "all methods but RPBE": {"on_each_member's_sign": {"agree": 3, "disagree": 0, "too_close_to_tell": 1}, "on_each_pair's_order": {"agree": 6, "disagree": 0}}, "all methods": {"on_each_member's_sign": {"agree": 3, "disagree": 0, "too_close_to_tell": 1}, "on_each_pair's_order": {"agree": 6, "disagree": 0}}, "HSE06-D3(BJ) against r²SCAN+rVV10": {"on_each_member's_sign": {"agree": 4, "disagree": 0}, "on_each_pair's_order": {"agree": 6, "disagree": 0}, "mean_difference": 0.12, "mean_absolute_difference_as_percent_of_the_mean_size": 8.3, "mean_absolute_difference_in_changes_between_members_as_percent_of_their_mean_size": 6.1}, "rev-vdW-DF2 against r²SCAN+rVV10": {"on_each_member's_sign": {"agree": 3, "disagree": 0, "too_close_to_tell": 1}, "on_each_pair's_order": {"agree": 6, "disagree": 0}, "mean_difference": -0.0875, "mean_absolute_difference_as_percent_of_the_mean_size": 6.0, "mean_absolute_difference_in_changes_between_members_as_percent_of_their_mean_size": 3.8}, "ωB97M-V against r²SCAN+rVV10": {"on_each_member's_sign": {"agree": 4, "disagree": 0}, "on_each_pair's_order": {"agree": 6, "disagree": 0}, "mean_difference": 0.16, "mean_absolute_difference_as_percent_of_the_mean_size": 11.0, "mean_absolute_difference_in_changes_between_members_as_percent_of_their_mean_size": 7.2}, "RPBE against r²SCAN+rVV10": {"on_each_member's_sign": {"agree": 4, "disagree": 0}, "on_each_pair's_order": {"agree": 6, "disagree": 0}, "mean_difference": 0.0125, "mean_absolute_difference_as_percent_of_the_mean_size": 5.0, "mean_absolute_difference_in_changes_between_members_as_percent_of_their_mean_size": 9.9}}}, {"quantity": "the largest rise on the whole way from the reactants to the products, any desorption included, in eV", "methods_and_checks": ["Plane-wave PAW DFT on slabs in the DFT code, with no zero-point terms. A learned potential proposed the structures, r²SCAN+rVV10 converged them, and any other method is a single point on those. This sort of step missed our check against measurements. Against 4 measured apparent activation energies, of silanes with silica's OH and of water with Al–CH₃, with zero-point terms added, r²SCAN+rVV10 was off by 0.27 eV on average (31% of their mean size), and too low in 2. On the same structures the error was 0.26 eV (30%) in HSE06-D3(BJ), 0.28 eV (33%) in rev-vdW-DF2, 0.48 eV (56%) in RPBE. Of 5 differences over 0.3 eV between those cases, r²SCAN+rVV10 had the right sign in 3, and was off by 0.45 eV (55%) on average. One reference was measured in supercritical CO₂, and one is our slope through two measured rates. No barrier of a metal precursor, or on a nitride, was checked. As a rough test of energies, one molecule's ligand exchanges in r²SCAN+rVV10 released this share of a whole cycle's measured heat, which includes the film's condensation: 72% for Al₂O₃. RPBE has no dispersion term, so can put a state that dispersion binds, as it does a large adsorbed molecule, far too high. The methods' agreement is therefore also counted without it."], "members": [{"member": "Cl", "r²SCAN+rVV10": 2.66, "HSE06-D3(BJ)": 2.85, "rev-vdW-DF2": 2.43, "RPBE": 2.32, "ωB97M-V": 2.78}, {"member": "Me", "note": "Its own record lists a doubt.", "r²SCAN+rVV10": 1.42, "HSE06-D3(BJ)": 1.56, "rev-vdW-DF2": 1.32, "RPBE": 1.3, "ωB97M-V": 1.69}, {"member": "NMe₂", "note": "Other bonds changed too, so its value isn't this step's."}, {"member": "acac", "note": "Its own record lists a doubt. Its step draws two distant sites together, and its energies may be far lower at a closer pair. Its path starts with a bond already parted, so its barrier may be only a later part's.", "r²SCAN+rVV10": 2.57, "HSE06-D3(BJ)": 2.57, "rev-vdW-DF2": 2.17, "RPBE": 2.17, "ωB97M-V": 2.69}], "agreement": {"margin": 0.03, "all methods but RPBE": {"on_each_member's_sign": {"agree": 3, "disagree": 0}, "on_each_pair's_order": {"agree": 3, "disagree": 0}}, "all methods": {"on_each_member's_sign": {"agree": 3, "disagree": 0}, "on_each_pair's_order": {"agree": 3, "disagree": 0}}, "HSE06-D3(BJ) against r²SCAN+rVV10": {"on_each_member's_sign": {"agree": 3, "disagree": 0}, "on_each_pair's_order": {"agree": 3, "disagree": 0}, "mean_difference": 0.11, "mean_absolute_difference_as_percent_of_the_mean_size": 5.0, "mean_absolute_difference_in_changes_between_members_as_percent_of_their_mean_size": 15.3}, "rev-vdW-DF2 against r²SCAN+rVV10": {"on_each_member's_sign": {"agree": 3, "disagree": 0}, "on_each_pair's_order": {"agree": 3, "disagree": 0}, "mean_difference": -0.243, "mean_absolute_difference_as_percent_of_the_mean_size": 11.0, "mean_absolute_difference_in_changes_between_members_as_percent_of_their_mean_size": 24.2}, "ωB97M-V against r²SCAN+rVV10": {"on_each_member's_sign": {"agree": 3, "disagree": 0}, "on_each_pair's_order": {"agree": 3, "disagree": 0}, "mean_difference": 0.17, "mean_absolute_difference_as_percent_of_the_mean_size": 7.7, "mean_absolute_difference_in_changes_between_members_as_percent_of_their_mean_size": 12.1}, "RPBE against r²SCAN+rVV10": {"on_each_member's_sign": {"agree": 3, "disagree": 0}, "on_each_pair's_order": {"agree": 3, "disagree": 0}, "mean_difference": -0.287, "mean_absolute_difference_as_percent_of_the_mean_size": 12.9, "mean_absolute_difference_in_changes_between_members_as_percent_of_their_mean_size": 22.6}}}, {"quantity": "the reaction energy, in eV", "methods_and_checks": ["Plane-wave PAW DFT on slabs in the DFT code, with no zero-point terms. A learned potential proposed the structures, r²SCAN+rVV10 converged them, and any other method is a single point on those. This sort of step missed our check against measurements. Against 4 measured apparent activation energies, of silanes with silica's OH and of water with Al–CH₃, with zero-point terms added, r²SCAN+rVV10 was off by 0.27 eV on average (31% of their mean size), and too low in 2. On the same structures the error was 0.26 eV (30%) in HSE06-D3(BJ), 0.28 eV (33%) in rev-vdW-DF2, 0.48 eV (56%) in RPBE. Of 5 differences over 0.3 eV between those cases, r²SCAN+rVV10 had the right sign in 3, and was off by 0.45 eV (55%) on average. One reference was measured in supercritical CO₂, and one is our slope through two measured rates. No barrier of a metal precursor, or on a nitride, was checked. As a rough test of energies, one molecule's ligand exchanges in r²SCAN+rVV10 released this share of a whole cycle's measured heat, which includes the film's condensation: 72% for Al₂O₃. RPBE has no dispersion term, so can put a state that dispersion binds, as it does a large adsorbed molecule, far too high. The methods' agreement is therefore also counted without it."], "members": [{"member": "Cl", "r²SCAN+rVV10": 2.27, "HSE06-D3(BJ)": 2.44, "rev-vdW-DF2": 2.03, "RPBE": 1.71, "ωB97M-V": 2.34}, {"member": "Me", "note": "Its own record lists a doubt.", "r²SCAN+rVV10": 0.34, "HSE06-D3(BJ)": 0.54, "rev-vdW-DF2": 0.23, "RPBE": -0.15, "ωB97M-V": 0.47}, {"member": "NMe₂", "note": "Its own record lists a doubt. Its largest rise ends at a product far above its lowest.", "r²SCAN+rVV10": 1.6, "HSE06-D3(BJ)": 1.78, "rev-vdW-DF2": 1.27, "RPBE": 0.08}, {"member": "acac", "note": "Its own record lists a doubt. Its step draws two distant sites together, and its energies may be far lower at a closer pair. Its path starts with a bond already parted, so its barrier may be only a later part's.", "r²SCAN+rVV10": 2.57, "HSE06-D3(BJ)": 2.57, "rev-vdW-DF2": 2.17, "RPBE": 1.2, "ωB97M-V": 2.69}], "agreement": {"margin": 0.03, "all methods but RPBE": {"on_each_member's_sign": {"agree": 4, "disagree": 0}, "on_each_pair's_order": {"agree": 6, "disagree": 0}}, "all methods": {"on_each_member's_sign": {"agree": 3, "disagree": 1}, "on_each_pair's_order": {"agree": 5, "disagree": 1}}, "HSE06-D3(BJ) against r²SCAN+rVV10": {"on_each_member's_sign": {"agree": 4, "disagree": 0}, "on_each_pair's_order": {"agree": 6, "disagree": 0}, "mean_difference": 0.137, "mean_absolute_difference_as_percent_of_the_mean_size": 8.1, "mean_absolute_difference_in_changes_between_members_as_percent_of_their_mean_size": 8.3}, "rev-vdW-DF2 against r²SCAN+rVV10": {"on_each_member's_sign": {"agree": 4, "disagree": 0}, "on_each_pair's_order": {"agree": 6, "disagree": 0}, "mean_difference": -0.27, "mean_absolute_difference_as_percent_of_the_mean_size": 15.9, "mean_absolute_difference_in_changes_between_members_as_percent_of_their_mean_size": 13.0}, "ωB97M-V against r²SCAN+rVV10": {"on_each_member's_sign": {"agree": 3, "disagree": 0}, "on_each_pair's_order": {"agree": 3, "disagree": 0}, "mean_difference": 0.107, "mean_absolute_difference_as_percent_of_the_mean_size": 6.2, "mean_absolute_difference_in_changes_between_members_as_percent_of_their_mean_size": 2.7}, "RPBE against r²SCAN+rVV10": {"on_each_member's_sign": {"agree": 3, "disagree": 1}, "on_each_pair's_order": {"agree": 5, "disagree": 1}, "mean_difference": -0.985, "mean_absolute_difference_as_percent_of_the_mean_size": 58.1, "mean_absolute_difference_in_changes_between_members_as_percent_of_their_mean_size": 53.0}}}]}